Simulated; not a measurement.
{"formula": "V3Mo3Ru", "space_group": "P2_1/m", "property": "optical response and colour of a metal", "method": {"name": "r²SCAN", "program": "dft", "known_error": "In our tests on 21 metals, its reflectance near 633 nm missed the measured one by 4 percentage points in the median, but by 19 to 28 in copper, TiN and AuAl₂, and in an earlier test by 38 in VN."}, "notes": ["The spectrum is that of independent particles, without local fields or spin–orbit coupling. The free electrons' damping isn't calculated, but taken as 0.1 eV. The transitions between bands are smeared by 0.1 eV, and their lifetimes, which would smooth peaks and dips, are left out.", "A reflectance is a flat surface's at normal incidence, and the colour is that of its mirror reflection in daylight. They and ε are means over polarisations. The film is free-standing and has that mean ε, and the sunlight is AM1.5G. The sphere is far smaller than the wavelength, and a value for a range is a mean over photon energy. The dip is the lowest clear local minimum from 390 to 750 nm, and its place is only rough.", "The lowest plasmon is taken as the first energy at which ε₁ rises through zero with an ε₂ under 2, or under 5 if that zero is sharp. The strongest peak of energy loss can lie far higher. Over 8 eV ε₁ often grazes zero, so the plasmon can be many eV wide, and another zero could have counted. Its energy hasn't been tested against measurement."], "structure": {"cell": {"a": 6.677, "b": 4.303, "c": 7.5, "beta": 112.12}, "sites": [["V", "2e", 0.0708, 0.25, 0.1098], ["V", "2e", 0.3537, 0.25, 0.5336], ["V", "2e", 0.9273, 0.25, 0.3954], ["Mo", "2e", 0.2091, 0.25, 0.8161], ["Mo", "2e", 0.4984, 0.25, 0.2555], ["Mo", "2e", 0.6495, 0.25, 0.9659], ["Ru", "2e", 0.7862, 0.25, 0.6735]], "relaxed_in": "r²SCAN", "starting_structure": "a calculated one from the Alexandria database"}, "values": {"unscreened_plasma_energy_of_free_electrons_eV": 5.07, "least_unscreened_plasma_energy_over_polarisations_eV": 4.87, "polarisation_of_plasmon_and_onset": "none, as they are those of the mean ε", "lowest_plasmon_eV": 10.95, "interband_onset_eV": null, "reflectance_percent": {"450 nm": 59, "550 nm": 61, "633 nm": 63, "650 nm": 63}, "permittivity_at_633_nm": {"ε1": -2.2, "ε2": 34}, "dip_in_reflectance": {"wavelength_nm": 420, "reflectance_percent": 59}, "interband_ε2": {"0.5 eV": 94, "0.75 eV": 52, "1 eV": 48, "1.25 eV": 46, "1.5 eV": 41, "2 eV": 33, "3 eV": 27, "5 eV": 14}, "plasmonic_quality_−ε1/ε2_at_633_nm": 0.07, "colour_CIELAB": {"L*": 82, "a*": 1, "b*": 2, "C*": 2}, "sunlight_absorbed_by_an_opaque_piece_percent": 34, "daylight_through_a_10_nm_film_percent": 13, "width_of_hyperbolic_range_eV": 0.0, "absorption_of_a_small_sphere_in_water_um2_per_um3": {"400 to 700 nm": 8.8, "700 to 1350 nm": 3.3}, "mean_interband_ε2_from_800_to_2500_nm": 51}, "ground_state": {"method": "r²SCAN", "program": "dft", "energy_above_hull_meV_per_atom": 52, "magnetic_order": "none"}, "notes_on_the_results": {"notes": ["The free electrons' plasma energy is 5.07 eV (5.4 at 7° from a, 5.0 nearly perpendicular to the ab plane and 4.9 along b). With the transitions between bands, the lowest plasmon lies at 10.95 eV, where the mean ε₁ rises through zero and ε₂, with the free electrons' part, is 1.0.", "The mean ε₂ of the transitions between bands is already over 1 at 0.3 eV, the lowest energy that is looked at, so no onset is given. A clear window, in which it stays under 1 just above the plasmon, is looked for only where the plasmon lies under 5 eV.", "The absorption of a small sphere of it in water has no strong, clear peak between 0.5 and 5 eV, but rises to 30 μm² per μm³ by 5 eV. The sphere's plasmon needs ε₁ near −3.5 and a small ε₂.", "From 2.19 eV to 2.83 eV, ε₁ is negative for one polarisation and positive for another, and that is the widest of several such stretches. But to count as hyperbolic it has to be larger in size than ε₂ in both, and no such range is 0.05 eV wide. Within that stretch it comes nearest at 2.52 eV, where ε is −2.6 + 27i along b and 2.0 + 29i at 4° from a."]}, "run_times": {"this_property": ["r²SCAN single point with independent-particle optics (14 atoms, 300 k-points, 150-point k-mesh for the optics, 230 bands, k·p interpolation between the k-points): 66 s on 16 vCPUs (AMD EPYC)."]}}